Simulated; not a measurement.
{"formula": "RbZnBe3F9", "space_group": "P-6c2", "property": "large polarons", "method": {"name": "r²SCAN, by Fröhlich's model and Feynman's solution of it, from the band masses, the Born charges and the vibrations at Γ", "program": "dft", "known_error": "In our tests on six simple semiconductors and halides, the electrons' coupling lay within 20% of the value that follows from measurements in five (listed by Devreese, arXiv:cond-mat/0004497) and was half of it in CuCl (whose measured phonon we took from memory), and holes, edges of d or f bands and compounds of Pb, Bi or Po weren't tested."}, "notes": ["Masses are in electron masses, at the polar phonons' energy from each band edge, and α is the Fröhlich coupling. The model leaves out short-range forces, which can trap a carrier whatever its α.", "The remaining notes are on the crystal's structure and ground state.", "The gap of a halide in r²SCAN is typically 25 to 35% too narrow, by our tests."], "values": {"electron_frohlich_coupling": 4.55, "electron_polaron_binding_meV": 236, "electron_polaron_mass_m_e": 2.0, "hole_frohlich_coupling": null, "hole_polaron_binding_meV": null, "hole_polaron_mass_m_e": null, "mean_longitudinal_polar_phonon_meV": 48}, "structure": {"cell": {"a": 6.675, "c": 9.674}, "sites": [["Rb", "2a", 0, 0, 0], ["Zn", "2c", "1/3", "2/3", 0], ["Be", "6k", 0.4561, 0.0559, 0.25], ["F", "6k", 0.4249, 0.2766, 0.25], ["F", "12l", 0.0817, 0.4213, 0.1192]], "relaxed_in": "r²SCAN", "starting_structure": "a calculated one from the Materials Project"}, "ground_state": {"method": "r²SCAN", "program": "dft", "energy_above_hull_meV_per_atom": 0, "magnetic_order": "none"}, "notes_on_the_results": {"notes": ["ε∞ is 1.88 and ε₀ is 4.56, and 1/ε∞ − 1/ε₀, as a mean over directions, is 0.312. The longitudinal polar modes that screen most lie between 13 and 119 meV. One mean stands for them only roughly.", "Electrons, at Γ: the conductivity mass is 0.62, and α uses ⟨√m⟩² = 0.63. Summed over the polar modes, α is 4.55, and with a mean phonon of 48 meV the length √(ħ/2mω) is 11.2 Å. The polaron is bound by 236 meV, and its mass is 2.0.", "Holes, at M: their bands are flat in some direction, so they have no mass, and the model doesn't apply."]}, "run_times": {"this_property": ["r²SCAN DFPT Γ-point phonons, permittivity and Born charges with their ground state (28 atoms, 48 k-points, further k-points of its own for the field's response): 1.8 min on 16 vCPUs (Intel Xeon).", "r²SCAN single point with band energies, 2 runs (28 atoms, 48 k-points): 10 s (bands at 42 k-points) and 20 s (bands at 49 k-points) on 16 vCPUs.", "Together these used 37 vCPU-minutes."]}}